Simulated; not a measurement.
{"formula": "Y3SbAs2", "space_group": "Immm", "property": "relaxed structure and formation energy", "method": {"name": "r²SCAN+rVV10", "program": "dft"}, "notes": ["A learned potential took the relaxation's first steps, and DFT finished it. No distortion of lower symmetry was looked for, except any that an order of spins or orbitals brings, so the crystal may be unstable against one.", "The values with spin–orbit coupling rest on a further run, with no atom moved. All the others leave it out.", "The hull is built from a list of measured and predicted phases of these elements, in the same method. Most of those were relaxed by a learned potential and then loosely by DFT, which in a few left the potential's cell as it was.", "In our tests the cohesive energies of 22 transition metals missed by 0.4 eV per atom on average, and a compound carries its elements' errors in proportion.", "The states at the Fermi level are averaged over about 0.1 eV.", "A label such as Y1 counts that element's sites, in the structure's order.", "The formation energy is relative to hcp Y (ferromagnetic in r²SCAN+rVV10, unlike the real metal; the moments lower that metal by about 40 meV per Y atom), rhombohedral Sb and grey As.", "Our list of phases has no other structure of this formula, so none was compared."], "values": {"formation_energy_eV_per_atom": -1.658, "energy_above_hull_meV_per_atom": 31, "cohesive_energy_eV_per_atom": 5.32, "band_gap_eV": 0.0, "states_at_fermi_level_per_eV_per_atom": 0.1, "unenhanced_sommerfeld_coefficient_mJ_per_K2_per_mol_of_atoms": 0.23, "density_g_per_cm3": 5.7, "volume_Å3_per_atom": 26.14, "magnetic_order": "none", "formation_energy_with_spin_orbit_eV_per_atom": -1.66, "band_gap_with_spin_orbit_eV": 0.0, "states_at_fermi_level_with_spin_orbit_per_eV_per_atom": 0.1, "dimensions_of_bonding": 3, "is_polar": false, "nearest_neighbours_Å": {"Y–As": 2.89, "Y–Sb": 2.98}, "neighbours": {"Y1": "4 As at 2.94 Å and 2 Sb at 2.98 Å", "Y2": "4 As (2 at 2.89 and 2 at 2.98 Å) and 2 Sb at 3.06 Å [YAs₄, with angles of 92, 93 and 174°]", "Sb": "6 Y (2 at 2.98 and 4 at 3.06 Å) [octahedron, angles 86 to 94°]", "As": "6 Y (2 at 2.89, 2 at 2.94 and 2 at 2.98 Å) [AsY₆ octahedron]"}, "lowest_mixture_of_other_formulas": [{"formula": "YAs", "space_group": "Fm-3m", "share_of_atoms": 0.667, "formation_energy_eV_per_atom": -1.831, "structure_is_from": "the Materials Project"}, {"formula": "YSb", "space_group": "Fm-3m", "share_of_atoms": 0.333, "formation_energy_eV_per_atom": -1.405, "structure_is_from": "the Materials Project"}], "energy_above_that_mixture_meV_per_atom": 31}, "structure": {"cell": {"a": 4.175, "b": 5.956, "c": 12.614}, "sites": [["Y", "2a", 0, 0, 0], ["Y", "4i", 0, 0, 0.3229], ["Sb", "2d", 0.5, 0, 0.5], ["As", "4j", 0.5, 0, 0.1646]], "relaxed_in": "r²SCAN+rVV10", "before_relaxation": {"source": "a calculated one from the Alexandria database", "space_group": "Immm", "cell": {"a": 4.193, "b": 5.98, "c": 12.677}, "sites": [["Y", "2a", 0, 0, 0], ["Y", "4i", 0, 0, 0.3225], ["Sb", "2d", 0.5, 0, 0.5], ["As", "4j", 0.5, 0, 0.1642]]}}, "notes_on_the_results": {"notes": ["Through its 4 As, Y1 shares edges with 4 Y, and corners with 12 Y (Y–As–Y 92 to 179°). Through its 4 As, Y2 shares edges with 5 Y, and corners with 10 Y (Y–As–Y 92 to 179°). That count leaves out Sb.", "No lower state came from starting with parallel spins.", "Its electrons could fill whole bands, but these overlap the next by at least 0.87 eV."], "on_the_method": {"known_error": "On compounds with a large volume per atom in our tests, it missed measured formation enthalpies by 0.06 eV per atom and volumes by 1.7% on average. Its competing phases and elements may have used any of our builds. Put on one zero, their energies agreed within 0.13 meV per atom in nine of ten, but about one magnetic run in fifty ended in another state."}}, "run_times": {"relaxation_and_ground_state": ["The learned potential PET-MAD, first guess at the structure, which DFT may not use (6 atoms): 10 s on 4 vCPUs (AMD EPYC).", "r²SCAN+rVV10 single point, 5 runs (6 atoms): from 7 s (192 k-points, light settings) to 15 s (192 k-points, spin-polarised, light settings) on 4 vCPUs (Intel Xeon), summing to 61 s.", "r²SCAN+rVV10 relaxation (6 atoms, 243 k-points, 5 steps): 4 s on 16 vCPUs (AMD EPYC).", "r²SCAN+rVV10 single point with band energies (6 atoms, 320 k-points, bands at 233 k-points): 9 s on 16 vCPUs (Intel Xeon).", "r²SCAN+rVV10 single point with density of states (6 atoms, 135 k-points, 1,080-point k-mesh for the density of states): 8 s on 16 vCPUs (Intel Xeon).", "r²SCAN+rVV10+SOC single point with density of states (6 atoms, 135 k-points, 1,080-point k-mesh for the density of states): 16 s on 16 vCPUs (AMD EPYC).", "Together these used 15 vCPU-minutes."]}}